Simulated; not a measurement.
{"formula": "Cs3NaAg2As2", "space_group": "Pm", "property": "effective masses", "method": {"name": "r²SCAN+rVV10 without spin–orbit coupling or phonons, as the bare bands' conductivity masses, averaged over each edge's carriers at 300 K", "program": "The DFT code and BoltzTraP2 26.3.1", "known_error": "We have no test on bands as narrow as its holes', whose masses depend strongly on the functional, and whose real carriers often hop as small polarons, while in our tests the electrons' masses of 12 semiconductors were 8% off HSE06's."}, "notes": ["A carrier's mass is the harmonic mean over directions.", "The distance to the next band is the least at one k-point, among the states within 0.1 eV of the edge.", "Coordinates of k are in the reciprocal axes of the conventional cell.", "The remaining notes are on the crystal's structure and ground state.", "The gap in r²SCAN+rVV10 is typically 20 to 30% too narrow, by our tests."], "structure": {"cell": {"a": 6.797, "b": 6.007, "c": 6.752, "beta": 102.89}, "sites": [["Cs", "1a", 0, 0, 0], ["Cs", "1a", 0.3332, 0, 0.642], ["Cs", "1b", 0.628, 0.5, 0.9103], ["Na", "1b", 0.352, 0.5, 0.3173], ["Ag", "2c", 0.7926, 0.2443, 0.434], ["As", "1a", 0.5326, 0, 0.2014], ["As", "1b", 0.0629, 0.5, 0.6246]], "relaxed_in": "r²SCAN+rVV10", "starting_structure": "a calculated one from the Open Quantum Materials Database"}, "values": {"electron_mass_mₑ": 0.45, "electron_masses_by_direction_mₑ": {"along b": 0.3, "at 14° from [10−1]": 0.51, "at 14° from [101]": 0.73}, "electron_density_of_states_mass_mₑ": 0.46, "effective_density_of_conduction_states_at_300_K_per_cm3": 7.8e+18, "conduction_bottom_at": "Γ", "distance_to_the_next_conduction_band_eV": 0.37, "hole_mass_mₑ": 3.7, "hole_masses_by_direction_mₑ": {"at 4° from the normal to the ab plane": 2.8, "along b": 3.2, "at 4° from a": 7.4}, "hole_density_of_states_mass_mₑ": 5.1, "effective_density_of_valence_states_at_300_K_per_cm3": 2.9e+20, "valence_top_at": "near k = (0, 0.13, 0)", "distance_to_the_next_valence_band_eV": 0.13}, "ground_state": {"method": "r²SCAN+rVV10", "program": "dft", "energy_above_hull_meV_per_atom": 51, "magnetic_order": "none"}, "run_times": {"this_property": ["r²SCAN+rVV10 single point with band energies, 6 runs (8 atoms, 36 k-points): from 12 s (bands at 63 k-points) to 36 s (bands at 320 k-points) on 16 vCPUs (Intel Xeon), summing to 2.4 min.", "r²SCAN+rVV10 single point with band energies (8 atoms, 36 k-points, bands at 1 k-point): 15 s on 4 vCPUs (Intel Xeon).", "BoltzTraP2, band interpolation and Boltzmann transport (8 atoms, 5 bands, 733 irreducible k-points): 31 s on 4 vCPUs (AMD EPYC).", "Together these used 41 vCPU-minutes."]}}